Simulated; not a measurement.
{"formula": "Li2PtH2", "space_group": "Immm", "property": "band gap", "method": {"name": "HSE06, without phonons or spin–orbit coupling, but for the values that name the coupling", "program": "dft", "known_error": "In our tests HSE06 closed several narrow gaps, of up to 0.3 eV, and an optical one of 0.75 eV. A zero can also be false where the real crystal has a lower symmetry."}, "structure": {"cell": {"a": 3.02, "b": 3.241, "c": 10.052}, "sites": [["Li", "4i", 0, 0, 0.3619], ["Pt", "2a", 0, 0, 0], ["H", "4i", 0, 0, 0.1641]], "relaxed_in": "r²SCAN", "starting_structure": "a calculated one from the Materials Project"}, "values": {"band_gap_eV": 0.0, "band_gap_with_spin_orbit_eV": 0.0}, "ground_state": {"method": "r²SCAN", "program": "dft", "energy_above_hull_meV_per_atom": 0, "band_gap_eV": 0.0, "band_gap_with_spin_orbit_eV": 0.0, "magnetic_order": "none"}, "notes_on_the_results": {"notes": ["When HSE06 is made self-consistent with spin–orbit coupling, there is still no gap."]}, "run_times": {"this_property": ["HSE06 single point with band energies (5 atoms, 432 k-points, bands at 6 k-points): 52 s on 16 vCPUs (AMD EPYC).", "HSE06 single point (5 atoms, 432 k-points): 17 s on 16 vCPUs (AMD EPYC).", "r²SCAN+SOC single point with band energies (5 atoms, 576 k-points, with a search for the band edges over many further k-points): 5 s on 16 vCPUs (AMD EPYC).", "HSE06+SOC single point with band energies (5 atoms, 432 k-points, bands at 4 k-points): 2.0 min on 16 vCPUs (AMD EPYC).", "Together these used 52 vCPU-minutes."]}}